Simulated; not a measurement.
{"formula": "CaNiAl6", "space_group": "P4/mmm", "property": "plasma frequency and Fermi velocity", "method": {"name": "r²SCAN", "program": "The DFT code and BoltzTraP2 26.3.1", "known_error": "In our tests on 28 metals, its plasma frequencies missed the measured ones by 13% in the median and were mostly too high, most of all in the magnets Fe and FeSn, at 1.7 and 2.6 times the measured."}, "notes": ["BoltzTraP2 interpolated the bands from 354 irreducible k-points. The sums over the Fermi surface are at 300 K, without spin–orbit coupling. The plasma frequency is Drude's, unscreened. All electrons are taken to have one mean free path λ, which isn't calculated. Correlations that make electrons heavier are left out."], "structure": {"cell": {"a": 4.148, "c": 8.51}, "sites": [["Ca", "1a", 0, 0, 0], ["Ni", "1b", 0, 0, 0.5], ["Al", "2h", 0.5, 0.5, 0.1488], ["Al", "4i", 0, 0.5, 0.3426]], "relaxed_in": "r²SCAN", "starting_structure": "a calculated one from the Alexandria database"}, "values": {"plasma_frequency_eV": 5.22, "rms_fermi_velocity_1e5_m_per_s": 7.65, "resistivity_times_mean_free_path_1e-16_ohm_m2": 15.0, "lowest_plasma_frequency_eV": 4.6, "highest_plasma_frequency_eV": 5.51, "resistivity_times_mean_free_path_along_best_axis_1e-16_ohm_m2": 14.0, "resistivity_times_mean_free_path_along_worst_axis_1e-16_ohm_m2": 17.4}, "ground_state": {"method": "r²SCAN", "program": "dft", "energy_above_hull_meV_per_atom": 13, "magnetic_order": "none"}, "notes_on_the_results": {"notes": ["The plasma frequency is 5.51 eV in the ab plane and 4.60 along c, with a root mean square of 5.22. On their own k-mesh, these sums have 0.33 states per eV and atom at the Fermi level.", "The resistivity times λ is 14.0 × 10⁻¹⁶ Ω m² in the ab plane and 17.4 along c, with a harmonic mean of 15.0."]}, "run_times": {"this_property": ["r²SCAN single point with band energies, 2 runs (8 atoms, 294 k-points): 9 s (bands at 60 k-points) and 10 s (bands at 147 k-points) on 4 vCPUs (AMD EPYC).", "r²SCAN single point with band energies, 3 runs (8 atoms, 294 k-points): from 7 s (bands at 354 k-points) to 11 s (bands at 320 k-points) on 16 vCPUs (AMD EPYC), summing to 29 s.", "BoltzTraP2, band interpolation and Boltzmann transport, 3 runs (8 atoms, 5 bands): from 8 s (60 irreducible k-points) to 10 s (354 irreducible k-points) on 4 vCPUs (AMD EPYC), summing to 27 s.", "Together these used 11 vCPU-minutes."]}}